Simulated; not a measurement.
{"fragment": "RuF5", "formula": "RuF5", "covered_by": "I*, 4 in the cell, or 4.1 a nm²", "face": "CsCl-type RuSi(110)", "about": "Part of a network of reactions for the thermal atomic layer deposition of RuSi on itself. The slab was cut from the crystal at rev-vdW-DF2's lattice (a = 2.931 Å), and is 6.3 Å thick, with its lowest 50% of atoms held and Ru and Si outermost. In rev-vdW-DF2 it had the lowest surface energy of 8 endings of 5 low-index faces that aren't polar, each in its smallest cell, at chemical potentials midway between those of the film's equilibria with its two neighbouring solids. In rev-vdW-DF2's tests of this slab with Cl, CO and an adatom, a finer k-mesh than the energies' moved an energy of adsorption by up to 0.03 eV (1.5%), a wider cell (where the site was the same) by 0.02 eV (1.1%), and more held layers by 0.04 eV (2.2%), where the percentages are of those energies' mean size. The film is taken to be this form of the crystal, though it may grow in another, or be amorphous.", "method": "Plane-wave PAW DFT in our DFT code. rev-vdW-DF2 made the structures and vibrations, from starts that learned potentials proposed, and r²SCAN+rVV10, optB88-vdW and RPBE are single points on those structures. optB88-vdW is close kin to rev-vdW-DF2, so their agreement shows little. RPBE has no dispersion, so it binds large fragments too weakly, to the slab and to each other. A star marks what is adsorbed. Energies are electronic, with no zero-point energy unless they say so. PET-MAD ran with D3 dispersion. The slab is Ru32Si32, with its lowest 32 atoms held, in a cell of 0.97 nm² by 22.5 Å, with a dipole correction. Its k-mesh is 2×2 shifted for structures and 3×3 for energies, which are extrapolated from a Gaussian smearing of 0.2 eV. Each energy had a search for lower electronic states. rev-vdW-DF2's also tested for a magnet, and the other methods have spin only where it found one. In a bond or a structure the slab's atoms are marked (s) and the layer's (l), and z is from the slab's highest atom under the layer alone. Atoms count as bonded within 1.22 times the sum of their covalent radii plus 0.1 Å, and hollows of different stacking aren't told apart. Wavenumbers are with the slab held still, so by the reduced mass the stretch of a bond to one of its atoms is too low, by up to about half where that atom is much the lighter. The layer is held still too, so the stretch of a heavy atom's bond to one of its light atoms can be several times too low. The layer's copies are spectators, and whatever the equation names is added to them. Every structure has that same count, which stay whole on the slab but are arranged anew, and its energy is taken against the layer alone, as its own search arranged it, which needn't be the lowest way. What is added can squeeze the spectators into the rest of a small cell, which can cost more than on a wide face at this coverage. Only a metal atom that is added, bare or in a complex, may bond to spectators, and not if one of its ligands is their like. Any other bond to one counts as another species, and so as another step. Whether such a layer would form, or last at a process's temperature, isn't tested here.", "the_layer_alone_in_rev-vdW-DF2": {"copies_by_their_bonds": {"I to 2 Ru and 1 Si": 4}}, "known_errors": ["Against 9 binding energies of H, O and small molecules on Ru, Rh and Ir, derived from measurements, the mean absolute error was 0.33 eV (29% of the mean size) in rev-vdW-DF2, 0.49 (43%) in r²SCAN+rVV10, 0.33 (29%) in optB88-vdW and 0.29 (25%) in RPBE. In rev-vdW-DF2, all of them were too strong. RPBE's error is mostly that of NH₃ and two alkanes, which it binds too weakly or not at all. In rev-vdW-DF2, 7 differences between them of over 0.2 eV (0.61 on average) were 25% off, and 100% had the right sign. So rev-vdW-DF2 missed our pass mark (0.2 eV and 25%, with differences under 50% off and 85% right in sign). Trends between faces are barely tested. No measured case had a halogen, a precursor or a large ligand, or was on Mo or a compound.", "In all 26 whole reactions that were checked against tabulated enthalpies (of metal halides, carbonyls and RuO₄), all four methods put the way from the gaseous precursor to the film too far uphill, by a mean 1.6 to 1.9 eV a molecule (47% to 57% of the mean size). Their spread doesn't show this error, and how it's shared among the steps is unknown.", "That check is of clean faces. Among spectators only two values were checked, water's binding among O on Ru and CO's barrier to burning among O on Rh (with 0.44 of a layer, against the measured 0.5), and the mean absolute error was 0.18 eV (20% of the mean size) in rev-vdW-DF2, 0.33 (37%) in r²SCAN+rVV10, 0.18 (21%) in optB88-vdW and 0.27 (30%) in RPBE. These are too few for a pass.", "A lower arrangement may exist. A fragment that is no step's reactant has seldom had such a start.", "Of 161 random states and tops on covered faces, a search twice as long from another seed found one lower by over 0.1 eV for 29 (18%), by 1.12 eV at most, and only a higher one for 25. It found one for 1 of the 2 that had none.", "In 14 random cases with no spin in the narrower cells, VASP's r²SCAN+rVV10 gave the saddles' heights over their two ends within 0.008 eV of this program's on average (1.0% of their mean size), and 0.04 eV at worst."], "search": "The learned potential PET-MAD relaxed 56 starts, and then 32 changes to the lowest. The starts brought the free molecule down onto the layer or into a hole in it, or took its poses from the clean face, so a lower form may lie behind a barrier. Some were set aside, as it broke up (6 starts). Another learned potential relaxed the lowest again. DFT relaxed 4 of the proposed structures.", "reaction": "RuF5(g) → RuF5*", "its_energy_eV": {"covered": {"rev-vdW-DF2": -3.01, "r²SCAN+rVV10": -3.16, "optB88-vdW": -3.3, "RPBE": -1.08, "range": "2.22 eV, 84% of their mean size (0.29 eV without RPBE)", "signs": "agree"}, "clean": {"rev-vdW-DF2": -4.15, "r²SCAN+rVV10": -4.54, "optB88-vdW": -4.68, "RPBE": -3.16}}, "rise_from_the_clean_face_eV": {"rev-vdW-DF2": 1.14, "r²SCAN+rVV10": 1.38, "optB88-vdW": 1.38, "RPBE": 2.09, "range": "0.95 eV, 63% of their mean size (0.24 eV without RPBE)", "signs": "agree"}, "entrance": "PET-MAD pressed the molecule through the layer onto the slab and lifted it off in several ways, and DFT relaxed only the highest point of the lowest one or two, with the height of its centre held and springs that keep its bonds from stretching far, which can raise it. A point whose layer then moved by over 0.8 Å is passed over, so the easiest way in may be lower. It lay 4.2 Å from the slab, and at -0.83 eV against the free molecule in rev-vdW-DF2. So no clear barrier over the gas was seen, but the potential may hide one further in.", "in_rev-vdW-DF2": {"bonded": "Ru to 2 Ru and 2 Si; F to 1 Si (×2); F to 1 Ru (×2)", "bonded_on_the_clean_face": "Ru to 1 Ru; F to 1 Si (×4)", "bonds_to_the_slab_Å": {"Ru1–Si(s)": [2.41, 2.53], "Ru1–Ru(s)": [2.89, 2.91], "F3–Si(s)": [1.8], "F4–Ru(s)": [2.14], "F5–Ru(s)": [2.13], "F6–Si(s)": [1.76]}, "own_bonds_Å": {"Ru1–F2": 1.89, "Ru1–F3": 2.03, "Ru1–F4": 2.03, "Ru1–F5": 2.03, "Ru1–F6": 2.07}, "bader_charge_e": -2.16, "bader_charges_e": {"Ru1": 1.12, "F2": -0.55, "F3": -0.76, "F4": -0.6, "F5": -0.6, "F6": -0.77}, "work_function_eV": {"the_layer_alone": 4.88, "with_it": 5.9}, "to_the_nearest_spectators_Å": ["F3–I(l) 3.06", "F6–I(l) 3.27", "F6–I(l) 3.35"], "structure_Å": "Ru1 0.00 0.00 2.14; F2 -0.03 -0.08 4.03; F3 -1.12 -1.69 2.12; F4 1.64 -1.19 2.19; F5 -1.69 1.13 2.21; F6 1.17 1.69 2.39; Si(s) 1.06 1.56 0.64; Si(s) -1.03 -1.45 0.34; Ru(s) -1.71 1.13 0.08; Ru(s) 1.58 -1.21 0.05; I(l) -4.01 -2.67 2.32; I(l) -0.29 4.61 2.54; I(l) 4.42 0.93 2.53"}, "doubts": ["Some of these results are doubtful; see the notes after them."], "notes_on_the_results": {"doubts": ["RuF5*, with the layer, moves an atom of the slab by about 0.83 Å, so it doesn't simply lie on the face as that was cut.", "In rev-vdW-DF2 1 of 4 starts of RuF5* didn't stay as they were. The lowest of those became RuF4* + F*, 0.87 eV below the given state, which may be short-lived.", "On PET-MAD 6 of 56 starts of RuF5* broke up, so it may split where it reaches the slab, as most of those starts put it in a ready hole in the layer. Its state is only the lowest that stayed whole.", "In rev-vdW-DF2 1 of 5 starts of RuF5* on the clean face didn't stay as they were. The lowest of those became RuF4* + F*, 0.22 eV below the given state, which may be short-lived."]}, "run_times": ["a search for a fragment's layers with the learned potential PET-MAD (74 atoms): 927 s on 16 vCPUs (AMD EPYC).", "anneals by molecular dynamics, and relaxations with a learned potential, and not DFT (68 atoms): 90 s on one shared H100.", "relaxations with a learned potential, and not DFT, 2 runs (68 to 74 atoms): 1 s each on one shared H100.", "rev-vdW-DF2 relaxation of a slab in our DFT code, 9 runs (68 to 74 atoms): 54 to 157 s each on 16 vCPUs (AMD EPYC, Intel Xeon).", "rev-vdW-DF2 single point on a slab in our DFT code, with a search for lower electronic states, 6 runs (68 to 74 atoms): 17 to 558 s each on 16 vCPUs (AMD EPYC, Intel Xeon).", "a search for a fragment's poses with the learned potential PET-MAD (70 atoms): 726 s on 16 vCPUs (Intel Xeon).", "a search for a fragment's poses among spectators with the learned potential PET-MAD (74 atoms): 490 s on 16 vCPUs (AMD EPYC).", "r²SCAN+rVV10 single point on a slab in our DFT code, with a search for lower electronic states, 4 runs (68 to 74 atoms): 111 to 608 s each on 16 vCPUs (AMD EPYC, Intel Xeon).", "optB88-vdW single point on a slab in our DFT code, with a search for lower electronic states, 4 runs (68 to 74 atoms): 44 to 587 s each on 16 vCPUs (AMD EPYC, Intel Xeon).", "RPBE single point on a slab in our DFT code, with a search for lower electronic states, 4 runs (68 to 74 atoms): 34 to 144 s each on 16 vCPUs (AMD EPYC, Intel Xeon).", "rev-vdW-DF2 force constants of an adsorbate by finite differences in our DFT code (74 atoms): 269 s on 16 vCPUs (AMD EPYC).", "rev-vdW-DF2 relaxation with a molecule's height held in our DFT code, with the learned potential PET-MAD choosing the steps, 2 runs (74 atoms): 371 to 716 s each on 16 vCPUs (AMD EPYC, Intel Xeon)."]}